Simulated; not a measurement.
{"series": "Capture at the (-1/-2) level of C_Si in silicon, alone and with a neighbouring defect", "what_changes": "the neighbour", "about": "These values are gathered from the members' own records, and the series may have further members that aren't given here. A pair of members is compared in the methods that have both. The methods disagree on it if two put it in opposite orders, each by more than any stated margin, and it's otherwise too close to tell if one is within that margin. Signs are counted likewise. A percentage is null where the mean size is within the margin. Agreement between methods doesn't show that they're right.", "quantities": [{"quantity": "the level above the valence band, in eV", "methods_and_checks": ["DFT, in supercells of 120 to 224 sites, with the screened hybrid HSE06, r²SCAN with 1/ε∞ of exact exchange (DD-r²SCAN), the middle-range hybrid HISS and plain r²SCAN. Each has its own band edges and its own curves, along the line between the two charges' minima. A small v is a vacancy. HSE06's levels passed their lab check, missing 55 measured ones, mostly in Si, Ge and GaN, by 0.13 eV on average (10% of the gap), while HISS's and r²SCAN's failed it. HSE06's differences within a host missed by 0.14 eV, nearly their own mean size, its only three in oxides were about 0.4 eV too shallow, and no gate oxide or silicon nitride was checked."], "members": [{"member": "C_Si–v_Si", "note": "Its own record has further notes. It's outside the gap in r²SCAN.", "DD-r²SCAN": 1.03, "HISS": 1.38, "r²SCAN": 0.79}, {"member": "C_Si–C_Si", "note": "Its own record has further notes.", "HSE06": 0.95, "DD-r²SCAN": 0.96, "HISS": 1.22, "r²SCAN": 0.74}, {"member": "C_Si–Zn_Si", "note": "Its own record has further notes.", "HSE06": 0.67, "DD-r²SCAN": 0.66, "HISS": 0.86, "r²SCAN": 0.48}]}, {"quantity": "the mean of the two charges' relaxation energies, in eV", "methods_and_checks": ["DFT, in supercells of 120 to 224 sites, with the screened hybrid HSE06, r²SCAN with 1/ε∞ of exact exchange (DD-r²SCAN), the middle-range hybrid HISS and plain r²SCAN. Each has its own band edges and its own curves, along the line between the two charges' minima. A small v is a vacancy. These missed their lab check: 20 in HSE06, mostly in GaN, were too large by 0.17 eV on average (53% of their mean), as an offset and not a factor, though changes within a host were good to 28%."], "members": [{"member": "C_Si–v_Si", "note": "Its own record has further notes.", "HSE06": 0.28, "DD-r²SCAN": 0.29, "HISS": 0.34, "r²SCAN": 0.22}, {"member": "C_Si–C_Si", "note": "Its own record has further notes.", "HSE06": 0.12, "DD-r²SCAN": 0.12, "HISS": 0.17, "r²SCAN": 0.09}, {"member": "C_Si–Zn_Si", "note": "Its own record has further notes.", "HSE06": 0.16, "DD-r²SCAN": 0.14, "HISS": 0.22, "r²SCAN": 0.08}], "agreement": {"margin": 0.03, "all methods": {"on_each_member's_sign": {"agree": 3, "disagree": 0}, "on_each_pair's_order": {"agree": 2, "disagree": 0, "too_close_to_tell": 1}}, "DD-r²SCAN against HSE06": {"on_each_member's_sign": {"agree": 3, "disagree": 0}, "on_each_pair's_order": {"agree": 2, "disagree": 0, "too_close_to_tell": 1}, "mean_difference": -0.00333, "mean_absolute_difference_as_percent_of_the_mean_size": 5.4, "mean_absolute_difference_in_changes_between_members_as_percent_of_their_mean_size": 18.7}, "HISS against HSE06": {"on_each_member's_sign": {"agree": 3, "disagree": 0}, "on_each_pair's_order": {"agree": 3, "disagree": 0}, "mean_difference": 0.0567, "mean_absolute_difference_as_percent_of_the_mean_size": 30.4, "mean_absolute_difference_in_changes_between_members_as_percent_of_their_mean_size": 6.2}, "r²SCAN against HSE06": {"on_each_member's_sign": {"agree": 3, "disagree": 0}, "on_each_pair's_order": {"agree": 2, "disagree": 0, "too_close_to_tell": 1}, "mean_difference": -0.0567, "mean_absolute_difference_as_percent_of_the_mean_size": 30.4, "mean_absolute_difference_in_changes_between_members_as_percent_of_their_mean_size": 31.2}}}, {"quantity": "the classical barrier to capturing an electron, in eV, where the level is in the gap and the curves give one under 2.5", "methods_and_checks": ["DFT, in supercells of 120 to 224 sites, with the screened hybrid HSE06, r²SCAN with 1/ε∞ of exact exchange (DD-r²SCAN), the middle-range hybrid HISS and plain r²SCAN. Each has its own band edges and its own curves, along the line between the two charges' minima. A small v is a vacancy. These missed their lab check: half of 16 in HSE06 were 0.12 to 2.3 eV where the measured activation energy is under 0.09, so a high one doesn't show that the real capture is slow."], "members": [{"member": "C_Si–v_Si", "note": "Its own record has further notes.", "HSE06": 0.05, "DD-r²SCAN": 0.05, "HISS": 0.09}, {"member": "C_Si–C_Si", "note": "Its own record has further notes.", "HSE06": 0.01, "DD-r²SCAN": 0.01, "HISS": 0.0, "r²SCAN": 0.01}, {"member": "C_Si–Zn_Si", "note": "Its own record has further notes.", "HSE06": 0.12, "DD-r²SCAN": 0.15, "HISS": 0.1, "r²SCAN": 0.07}], "agreement": {"margin": 0.03, "all methods": {"on_each_member's_sign": {"agree": 2, "disagree": 0, "too_close_to_tell": 1}, "on_each_pair's_order": {"agree": 2, "disagree": 0, "too_close_to_tell": 1}}, "DD-r²SCAN against HSE06": {"on_each_member's_sign": {"agree": 2, "disagree": 0, "too_close_to_tell": 1}, "on_each_pair's_order": {"agree": 3, "disagree": 0}, "mean_difference": 0.01, "mean_absolute_difference_as_percent_of_the_mean_size": 16.7, "mean_absolute_difference_in_changes_between_members_as_percent_of_their_mean_size": 27.3}, "HISS against HSE06": {"on_each_member's_sign": {"agree": 2, "disagree": 0, "too_close_to_tell": 1}, "on_each_pair's_order": {"agree": 2, "disagree": 0, "too_close_to_tell": 1}, "mean_difference": 0.00333, "mean_absolute_difference_as_percent_of_the_mean_size": 38.9, "mean_absolute_difference_in_changes_between_members_as_percent_of_their_mean_size": 54.5}, "r²SCAN against HSE06": {"on_each_member's_sign": {"agree": 1, "disagree": 0, "too_close_to_tell": 1}, "on_each_pair's_order": {"agree": 1, "disagree": 0}, "mean_difference": -0.025, "mean_absolute_difference_as_percent_of_the_mean_size": 38.5, "mean_absolute_difference_in_changes_between_members_as_percent_of_their_mean_size": 45.5}}}, {"quantity": "the classical barrier to capturing a hole, in eV, where the level is in the gap and the curves give one under 2.5", "methods_and_checks": ["DFT, in supercells of 120 to 224 sites, with the screened hybrid HSE06, r²SCAN with 1/ε∞ of exact exchange (DD-r²SCAN), the middle-range hybrid HISS and plain r²SCAN. Each has its own band edges and its own curves, along the line between the two charges' minima. A small v is a vacancy. These missed their lab check: half of 16 in HSE06 were 0.12 to 2.3 eV where the measured activation energy is under 0.09, so a high one doesn't show that the real capture is slow."], "members": [{"member": "C_Si–v_Si", "note": "Its own record has further notes. HSE06's is not found, as too few points count."}, {"member": "C_Si–C_Si", "note": "Its own record has further notes. HSE06's, HISS's and r²SCAN's rest on an extended curve."}, {"member": "C_Si–Zn_Si", "note": "Its own record has further notes. HSE06's is 0.6 to 1.4, by where the extension begins. DD-r²SCAN's and HISS's rest on an extended curve. In HSE06 the range of the hole's barrier includes an extension from a point at which two orbitals seem to mix, which tends to be too high."}]}]}